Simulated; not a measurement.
{"formula": "NaInPu2Cl8", "space_group": "P2/m", "property": "electric field gradients and quadrupole couplings", "method": {"name": "r²SCAN+U (U = 1 eV on Pu)", "program": "dft", "known_error": "In our tests on 74 crystals, none a known magnet or with a U, 83 quadrupole couplings lay typically 10% from the measured ones, but small ones can be far off, and in four salts with nearly degenerate d orbitals Fe's Mössbauer splittings were mostly 1.6 to 3 times too large."}, "notes": ["The gradients are for atoms at rest. Vzz is the tensor's principal value of largest size. A coupling is the size of eQVzz/h, for the isotope's tabulated quadrupole moment Q (Stone, IAEA, INDC(NDS)-0833, 2021). A site's number counts its element's sites in the structure's order.", "Spin–orbit coupling is left out, which can move the gradients at and beside In and Pu. In our tests it moved some heavy elements' by next to nothing, and Bi's in Bi₂Se₃ by over half.", "The gradients are those of the magnetic state, whose order, uneven filling of the orbitals or slight distortion can give a site a gradient or an asymmetry that the structure's symmetry forbids. Where it makes a site's atoms differ, the largest is given. An NQR line leaves out the hyperfine field of that order, which would split it.", "The remaining notes are on the crystal's structure and ground state.", "r²SCAN+U can choose the wrong magnetic order, or give one to a crystal that really has none."], "caution": "Some of these results are doubtful; see the notes after them.", "values": {"sites": {"Na": {"Vzz_1e21_V_per_m2": 0.9, "asymmetry": 0.27, "isotope": "23Na", "quadrupole_coupling_size_MHz": 2.27, "highest_NQR_line_MHz": 1.15}, "In": {"Vzz_1e21_V_per_m2": 3.75, "asymmetry": 0.58, "isotope": "115In", "quadrupole_coupling_size_MHz": 70.0, "highest_NQR_line_MHz": 11.3}, "Pu": {"Vzz_1e21_V_per_m2": null}, "Cl1": {"Vzz_1e21_V_per_m2": -6.2, "asymmetry": 0.08, "Vzz_axis": "at 89° to its shortest bond (to Pu)", "isotope": "35Cl", "quadrupole_coupling_size_MHz": 12.3, "highest_NQR_line_MHz": 6.13}, "Cl2": {"Vzz_1e21_V_per_m2": -4.84, "asymmetry": 0.37, "Vzz_axis": "at 85° to its shortest bond (to Pu)", "isotope": "35Cl", "quadrupole_coupling_size_MHz": 9.56, "highest_NQR_line_MHz": 4.89}, "Cl3": {"Vzz_1e21_V_per_m2": 4.53, "asymmetry": 0.49, "Vzz_axis": "towards a neighbouring Pu", "isotope": "35Cl", "quadrupole_coupling_size_MHz": 8.95, "highest_NQR_line_MHz": 4.65}}}, "structure": {"cell": {"a": 6.621, "b": 8.658, "c": 6.649, "beta": 93.62}, "sites": [["Na", "1a", 0, 0, 0], ["In", "1b", 0, 0.5, 0], ["Pu", "2l", 0.5, 0.2446, 0.5], ["Cl", "2m", 0.2797, 0, 0.6483], ["Cl", "2n", 0.2826, 0.5, 0.6264], ["Cl", "4o", 0.2552, 0.2277, 0.1649]], "relaxed_in": "r²SCAN+U (U = 1 eV on Pu)", "starting_structure": "a calculated one from the Alexandria database"}, "ground_state": {"method": "r²SCAN+U", "program": "dft", "energy_above_hull_meV_per_atom": 61, "magnetic_order": "antiferromagnetic"}, "notes_on_the_results": {"notes": ["In 10²¹ V/m², Vzz comes out as +34.5 (asymmetry 0.81) at Pu. That isn't given as a value, since the f shell may be partly filled, and this calculation can't be relied on for which of its orbitals are filled.", "By Löwdin's projections, Cl1's p orbital along the axis of Vzz holds 1.86 electrons, and the two across it 1.78 each on average; Cl2's p orbital along the axis of Vzz holds 1.85 electrons, and the two across it 1.77 each on average; Cl3's p orbital along the axis of Vzz holds 1.77 electrons, and the two across it 1.86 each on average. These counts move charge from anions to cations, so they compare only between sites with like neighbours, and to about 0.03 electron. In our tests an imbalance of under 0.2 electron followed the gradient poorly.", "Where the asymmetry is near 1, Vzz's sign and axis say little.", "The remaining notes are on the crystal's structure and ground state.", "The ground state's moments on plutonium are the spins alone, without the orbital moments that spin–orbit coupling brings. The real moments on plutonium, and their order, may be quite different, or they may vanish.", "The electrons with a U may settle in several states, and this is the lowest that a search found in this cell."]}, "run_times": {"this_property": ["r²SCAN+U single point with electric field gradients (12 atoms, 96 k-points, spin-polarised): 66 s on 16 vCPUs (Intel Xeon).", "r²SCAN+U single point (12 atoms, 96 k-points, spin-polarised): 2.1 min on 16 vCPUs (Intel Xeon).", "Together these used 51 vCPU-minutes."]}}